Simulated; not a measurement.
{"formula": "CsSnF3", "space_group": "Pnma", "property": "electric field gradients and quadrupole couplings", "method": {"name": "r²SCAN", "program": "dft", "known_error": "In our tests on 74 crystals, 83 quadrupole couplings of various elements lay typically 10% from the measured ones, and within 25% four times in five, though small ones can be far off."}, "notes": ["The gradients are for atoms at rest. Vzz is the tensor's principal value of largest size. A coupling is the size of eQVzz/h, for the isotope's tabulated quadrupole moment Q (Stone, IAEA, INDC(NDS)-0833, 2021). A site's number counts its element's sites in the structure's order.", "Spin–orbit coupling is left out, which can move the gradients at and beside Sn. In our tests it moved some heavy elements' by next to nothing, and Bi's in Bi₂Se₃ by over half.", "The remaining notes are on the crystal's structure and ground state.", "The gap of a halide in r²SCAN is typically 25 to 35% too narrow, by our tests."], "structure": {"cell": {"a": 6.824, "b": 4.467, "c": 14.676}, "sites": [["Cs", "4c", 0.0408, 0.25, 0.1453], ["Sn", "4c", 0.451, 0.25, 0.8873], ["F", "4c", 0.0965, 0.25, 0.3663], ["F", "4c", 0.1879, 0.25, 0.9522], ["F", "4c", 0.2936, 0.25, 0.7688]], "relaxed_in": "r²SCAN", "starting_structure": "a measured one from the Crystallography Open Database"}, "values": {"sites": {"Cs": {"Vzz_1e21_V_per_m2": -4.91, "asymmetry": 0.42, "Vzz_axis": "at 48° to its shortest bond (to F)", "isotope": "133Cs", "quadrupole_coupling_size_MHz": 0.407, "highest_NQR_line_MHz": 0.086}, "Sn": {"Vzz_1e21_V_per_m2": -27.3, "asymmetry": 0.2}, "F1": {"Vzz_1e21_V_per_m2": 7.61, "asymmetry": 0.16}, "F2": {"Vzz_1e21_V_per_m2": 8.02, "asymmetry": 0.03}, "F3": {"Vzz_1e21_V_per_m2": 8.53, "asymmetry": 0.17}}}, "ground_state": {"method": "r²SCAN", "program": "dft", "energy_above_hull_meV_per_atom": 10, "magnetic_order": "none"}, "notes_on_the_results": {"notes": ["The remaining notes are on the crystal's structure and ground state.", "The crystal's relaxation began in space group P2_1/c with 20 atoms in the primitive cell, and ended within 0.03 Å of the higher symmetry of space group Pnma."]}, "run_times": {"this_property": ["r²SCAN single point with electric field gradients (20 atoms, 84 k-points): 8 s on 16 vCPUs (AMD EPYC)."]}}